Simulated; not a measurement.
{"formula": "CuGaP2Cl4", "space_group": "Ccce", "property": "band gap under pressure", "method": {"name": "r²SCAN+rVV10, from cells of slightly less and more volume with the shape and atoms relaxed, at 0 K", "program": "dft", "known_error": "In our tests of r²SCAN on nine mostly stiff crystals without moments, the gap's dE/d ln V was on average 1.0 eV from the measured one and its dE/dP 7 meV per GPa, though a soft crystal's error per GPa can be many times that."}, "notes": ["Its molecules, chains or layers are only weakly bound to one another, so the modulus, and any slope per GPa, is rough.", "The remaining notes are on the crystal's structure and ground state.", "r²SCAN binds monovalent Cu in halides too weakly against divalent Cu and the metal, by 0.3 to 0.5 eV for each Cu atom in our tests against measurement. So it makes the real CuCl, CuBr and CuI unstable, and halides with less Cu too stable.", "r²SCAN+rVV10 puts Cu's and Ag's filled d levels too high, so such a compound's gap is typically 1 to 2 eV too narrow, and can close."], "caution": "Some of these results are doubtful; see the notes after them.", "values": {"gap_slope_with_pressure_meV_per_GPa": -52.6, "gap_slope_with_log_volume_eV": 0.77, "least_direct_gap_slope_with_log_volume_eV": 0.72, "hydrostatic_bulk_modulus_GPa": 14.6}, "structure": {"origin_choice": 2, "cell": {"a": 10.989, "b": 11.326, "c": 12.477}, "sites": [["Cu", "8f", 0, 0.0205, 0.25], ["Ga", "8h", 0.25, 0, 0.0672], ["P", "16i", 0.0768, 0.1887, 0.3181], ["Cl", "16i", 0.1358, 0.1136, 0.9729], ["Cl", "16i", 0.1378, 0.1108, 0.677]], "relaxed_in": "r²SCAN+rVV10", "starting_structure": "a measured one from the Crystallography Open Database"}, "ground_state": {"method": "r²SCAN+rVV10", "program": "dft", "energy_above_hull_meV_per_atom": 9, "band_gap_eV": 3.17, "magnetic_order": "none"}, "notes_on_the_results": {"notes": ["With 2% less and more volume (steps of 0.02 in ln V), and the shape and atoms relaxed, the pressure changes by +0.31 and −0.27 GPa, which is a bulk modulus of 14.6 GPa. Each 1% of volume changes a by 0.28%, b by 0.35% and c by 0.37%.", "The r²SCAN+rVV10 gap changes by −16 meV when squeezed and by +15 meV when stretched, so dE/d ln V is 0.77 eV and dE/dP is −52.6 meV per GPa.", "The least direct gap changes by −15 meV when squeezed and by +14 meV when stretched, so its dE/d ln V is 0.72 eV and its dE/dP is −49.3 meV per GPa.", "A slope of under 1 eV in the volume is within the method's error, so even its sign is unsure."]}, "run_times": {"this_property": ["r²SCAN+rVV10 relaxation in a fixed cell, 8 runs (32 atoms, 75 k-points): from 15 s (1 step) to 53 s (5 steps) on 16 vCPUs, summing to 3.9 min.", "r²SCAN+rVV10 single point with band energies, 3 runs (32 atoms, 16 k-points, bands at 15 k-points): 11 to 13 s each on 16 vCPUs, summing to 36 s.", "Together these used 71 vCPU-minutes."]}}